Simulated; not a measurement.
{"formula": "Sc11Ru4Sn9", "space_group": "Cmmm", "property": "relaxed structure and formation energy", "method": {"name": "r²SCAN", "program": "dft", "known_error": "On alloys and other crystals with few anions or none in our tests, it missed measured formation enthalpies by 0.05 eV per atom and volumes by 1.5% on average. Its competing phases and elements may have used any of our builds. Put on one zero, their energies agreed within 0.13 meV per atom in nine of ten, but about one magnetic run in fifty ended in another state."}, "notes": ["A learned potential took the relaxation's first steps, and DFT finished it. No distortion of lower symmetry was looked for, except any that an order of spins or orbitals brings, so the crystal may be unstable against one.", "The values with spin–orbit coupling rest on a further run, with no atom moved and the spins started along c. All the others leave it out.", "The hull is built from a list of measured and predicted phases of these elements, in the same method. Most of those were relaxed by a learned potential and then loosely by DFT, which in a few left the potential's cell as it was.", "In our tests the cohesive energies of 22 transition metals missed by 0.4 eV per atom on average, and a compound carries its elements' errors in proportion.", "The states at the Fermi level are averaged over about 0.1 eV.", "A label such as Sc1 counts that element's sites, in the structure's order.", "The formation energy is relative to hcp Sc (ferromagnetic in r²SCAN, unlike the real metal; the moments lower that metal by about 40 meV per Sc atom), hcp Ru and grey Sn.", "Our list of phases has no other structure of this formula, so none was compared.", "r²SCAN puts grey tin, the reference for Sn, about 0.1 eV per atom too far below white tin, the metal (against the real difference in Mehl et al., arXiv:2010.07168). So a metal's formation energy can be about 0.1 eV too high for each Sn atom, as our fit to measured intermetallics also finds, with a wide scatter. That changes its energy above the hull only where elemental Sn is a competing phase.", "r²SCAN can give a metal moments that are too large, or that the real one lacks, and can choose the wrong order."], "caution": "Some of these results are doubtful; see the notes after them.", "values": {"formation_energy_eV_per_atom": -0.634, "energy_above_hull_meV_per_atom": 64, "cohesive_energy_eV_per_atom": 4.75, "band_gap_eV": 0.0, "states_at_fermi_level_per_eV_per_atom": 0.43, "unenhanced_sommerfeld_coefficient_mJ_per_K2_per_mol_of_atoms": 1.01, "density_g_per_cm3": 6.6, "volume_Å3_per_atom": 20.63, "magnetic_order": "ferromagnetic", "kind_of_order_is_decided_in_this_method": false, "net_moment_μB_per_formula_unit": 1.49, "formation_energy_with_spin_orbit_eV_per_atom": -0.633, "band_gap_with_spin_orbit_eV": 0.0, "states_at_fermi_level_with_spin_orbit_per_eV_per_atom": 0.43, "dimensions_of_bonding": 3, "is_polar": false, "nearest_neighbours_Å": {"Sc–Ru": 2.62, "Ru–Sn": 2.8, "Sc–Sn": 2.98}, "neighbours": {"Sc1": "8 Sn at 3.08 Å and 4 Sc (2 at 3.25 and 2 at 3.39 Å) [cuboctahedron]", "Sc2 and Sc4": "4 Ru at 2.79 to 2.80 Å, 6 Sn at 3.11 to 3.25 Å and 6 Sc at 3.39 to 3.72 Å", "Sc3": "8 Sn (4 at 3.18 and 4 at 3.21 Å) and 5 Sc (1 at 3.25, 2 at 3.39 and 2 at 3.41 Å)", "Sc5": "2 Ru at 2.62 Å (81° apart), 6 Sn (2 at 2.98, 2 at 3.01 and 2 at 3.19 Å) and 4 Sc (1 at 3.29, 2 at 3.39 and 1 at 3.41 Å)", "Ru": "6 Sc (2 at 2.62, 2 at 2.79 and 2 at 2.80 Å) and 3 Sn (1 at 2.80, 1 at 2.86 and 1 at 3.08 Å)", "Sn1": "4 Ru at 3.08 Å, 8 Sc (4 at 3.11 and 4 at 3.12 Å) and 2 Sn at 3.39 Å", "Sn2": "1 Ru at 2.86 Å, 3 Sn (1 at 3.00 and 2 at 3.39 Å) and 8 Sc at 3.01 to 3.25 Å [distorted anticuboctahedron]", "Sn3": "1 Ru at 2.80 Å, 8 Sc at 2.98 to 3.24 Å and 3 Sn (1 at 3.06 and 2 at 3.39 Å) [distorted anticuboctahedron]"}, "shortest_distances_of_other_pairs_Å": {"Ru–Ru": 3.39}, "lowest_mixture_of_other_formulas": [{"formula": "ScRuSn", "space_group": "I4/mmm", "share_of_atoms": 0.5, "formation_energy_eV_per_atom": -0.657, "structure_is_from": "OQMD"}, {"formula": "Sc6Sn5", "space_group": "Ibam", "share_of_atoms": 0.262, "formation_energy_eV_per_atom": -0.729, "structure_is_from": "the Materials Project"}, {"formula": "Sc5Sn3", "space_group": "P6_3/mcm", "share_of_atoms": 0.238, "formation_energy_eV_per_atom": -0.753, "structure_is_from": "the Materials Project"}], "energy_above_that_mixture_meV_per_atom": 64}, "structure": {"cell": {"a": 13.946, "b": 20.926, "c": 3.393}, "sites": [["Sc", "2a", 0, 0, 0], ["Sc", "4g", 0.3127, 0, 0], ["Sc", "4i", 0, 0.1551, 0], ["Sc", "4i", 0, 0.3749, 0], ["Sc", "8p", 0.2432, 0.1715, 0], ["Ru", "8q", 0.1561, 0.3962, 0.5], ["Sn", "2c", 0.5, 0, 0.5], ["Sn", "8q", 0.1075, 0.2636, 0.5], ["Sn", "8q", 0.1481, 0.073, 0.5]], "relaxed_in": "r²SCAN", "before_relaxation": {"source": "a calculated one from the Alexandria database", "space_group": "Cmmm", "cell": {"a": 14.037, "b": 21.116, "c": 3.37}, "sites": [["Sc", "2a", 0, 0, 0], ["Sc", "4g", 0.3118, 0, 0], ["Sc", "4i", 0, 0.1578, 0], ["Sc", "4i", 0, 0.3752, 0], ["Sc", "8p", 0.2427, 0.1726, 0], ["Ru", "8q", 0.1569, 0.3966, 0.5], ["Sn", "2c", 0.5, 0, 0.5], ["Sn", "8q", 0.1076, 0.2639, 0.5], ["Sn", "8q", 0.1463, 0.0743, 0.5]]}}, "notes_on_the_results": {"notes": ["Another state ties with parallel spins, which are shown by convention.", "The magnetic order is undecided, since the lowest states are too close to rank with confidence."]}, "run_times": {"relaxation_and_ground_state": ["The learned potential PET-MAD, first guess at the structure, which DFT may not use (24 atoms): 14 s on 4 vCPUs (Intel Xeon).", "r²SCAN single point (24 atoms, 24 k-points, spin-polarised): 51 s on 4 vCPUs (Intel Xeon).", "r²SCAN single point, 20 runs: from 23 s (24 atoms, 108 k-points, light settings) to 7.1 min (48 atoms, 72 k-points, spin-polarised, light settings) on 16 vCPUs (Intel Xeon), summing to 39 min.", "r²SCAN relaxation (24 atoms, 99 k-points, spin-polarised, 5 steps): 1.7 min on 16 vCPUs (Intel Xeon).", "r²SCAN single point with band energies (24 atoms, 192 k-points, bands at 104 k-points, spin-polarised): 4.5 min on 16 vCPUs (Intel Xeon).", "r²SCAN single point with density of states (24 atoms, 81 k-points, 648-point k-mesh for the density of states, spin-polarised): 94 s on 16 vCPUs (Intel Xeon).", "r²SCAN+SOC single point with density of states (24 atoms, 81 k-points, 648-point k-mesh for the density of states): 6.5 min on 16 vCPUs (Intel Xeon).", "Together these used 14 vCPU-hours."]}}